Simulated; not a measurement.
{"formula": "RbAg2F6", "space_group": "P4/mmm", "property": "relaxed structure and formation energy", "method": {"name": "r²SCAN", "program": "dft", "known_error": "On oxides and halides in our tests, it missed measured formation enthalpies by 0.07 eV per atom and volumes by 1% on average. Its competing phases and elements may have used any of our builds. Put on one zero, their energies agreed within 0.13 meV per atom in nine of ten, but about one magnetic run in fifty ended in another state."}, "notes": ["A learned potential took the relaxation's first steps, and DFT finished it. No distortion of lower symmetry was looked for, except any that an order of spins or orbitals brings, so the crystal may be unstable against one.", "The hull is built from a list of measured and predicted phases of these elements, in the same method. Most of those were relaxed by a learned potential and then loosely by DFT, which in a few left the potential's cell as it was.", "In our tests the cohesive energies of 22 transition metals missed by 0.4 eV per atom on average, and a compound carries its elements' errors in proportion.", "The states at the Fermi level are averaged over about 0.1 eV.", "A label such as F1 counts that element's sites, in the structure's order.", "The formation energy is relative to bcc Rb, fcc Ag and F₂ molecules.", "Our list of phases has no other structure of this formula, so none was compared."], "caution": "Some of these results are doubtful; see the notes after them.", "structure": {"cell": {"a": 4.226, "c": 8.412}, "sites": [["Rb", "1a", 0, 0, 0], ["Ag", "2h", 0.5, 0.5, 0.2567], ["F", "1c", 0.5, 0.5, 0], ["F", "1d", 0.5, 0.5, 0.5], ["F", "4i", 0, 0.5, 0.2404]], "relaxed_in": "r²SCAN", "before_relaxation": {"source": "a calculated one from the Alexandria database", "space_group": "P4/mmm", "cell": {"a": 4.299, "c": 8.564}, "sites": [["Rb", "1a", 0, 0, 0], ["Ag", "2h", 0.5, 0.5, 0.2571], ["F", "1c", 0.5, 0.5, 0], ["F", "1d", 0.5, 0.5, 0.5], ["F", "4i", 0, 0.5, 0.2391]]}}, "values": {"formation_energy_eV_per_atom": -1.689, "energy_above_hull_meV_per_atom": 34, "cohesive_energy_eV_per_atom": 3.0, "band_gap_eV": 0.0, "states_at_fermi_level_per_eV_per_atom": 0.28, "unenhanced_sommerfeld_coefficient_mJ_per_K2_per_mol_of_atoms": 0.67, "density_g_per_cm3": 4.59, "volume_Å3_per_atom": 16.69, "magnetic_order": "none", "dimensions_of_bonding": 3, "is_polar": false, "nearest_neighbours_Å": {"Ag–F": 2.05, "Rb–F": 2.92}, "neighbours": {"Rb": "12 F (8 at 2.92 and 4 at 2.99 Å) [RbF₁₂ cuboctahedron]", "Ag": "6 F (1 at 2.05, 4 at 2.12 and 1 at 2.16 Å) [AgF₆ octahedron, angles 86 to 94°]", "F1": "2 Ag at 2.16 Å (180° apart) and 4 Rb at 2.99 Å", "F2": "2 Ag at 2.05 Å (180° apart)", "F3": "2 Ag at 2.12 Å (173° apart) and 2 Rb at 2.92 Å"}, "shortest_distances_of_other_pairs_Å": {"Rb–Ag": 3.69}, "lowest_mixture_of_other_formulas": [{"formula": "RbAgF4", "space_group": "P2_1/c", "share_of_atoms": 0.667, "formation_energy_eV_per_atom": -1.921, "structure_is_by_analogy": true}, {"formula": "AgF2", "space_group": "Pbca", "share_of_atoms": 0.333, "formation_energy_eV_per_atom": -1.328, "structure_is_from": "the Materials Project"}], "energy_above_that_mixture_meV_per_atom": 34}, "notes_on_the_results": {"notes": ["Through its 6 F, Ag shares corners with 6 Ag (Ag–F–Ag 173 to 180°). That count leaves out Rb.", "The relaxed crystal is itself among the listed phases, one from Alexandria.", "No lower state came from starting with parallel or opposed spins. The relaxation ended with a net 0.15 μB in its cell of 9 atoms, which counts as only a trace, so the final run had no spin.", "By the formula's charges, there are holes on its Ag or its anions, which r²SCAN may spread too far. So the real crystal may have moments or a gap, as most other salts with such holes do in our calculations."]}, "run_times": {"relaxation_and_ground_state": ["The learned potential PET-MAD, first guess at the structure, which DFT may not use (9 atoms): 12 s on 4 vCPUs (AMD EPYC).", "r²SCAN single point, 19 runs: from 7 s (9 atoms, 128 k-points, light settings) to 30 s (18 atoms, 64 k-points, spin-polarised, light settings) on 4 vCPUs (Intel Xeon), summing to 5.4 min.", "r²SCAN relaxation, 2 runs (9 atoms, 294 k-points, spin-polarised, 5 steps): 13 s each on 16 vCPUs (Intel Xeon).", "r²SCAN single point with band energies (9 atoms, 294 k-points, bands at 158 k-points): 9 s on 16 vCPUs (Intel Xeon).", "Together these used 32 vCPU-minutes."]}}